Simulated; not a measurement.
{"formula": "KBi", "space_group": "P2_1/c", "property": "relaxed structure and formation energy", "method": {"name": "r²SCAN+rVV10", "program": "dft"}, "notes": ["A learned potential took the relaxation's first steps, and DFT finished it. No distortion of lower symmetry was looked for, except any that an order of spins or orbitals brings, so the crystal may be unstable against one.", "The values with spin–orbit coupling rest on a further run, with no atom moved. All the others leave it out.", "The hull is built from a list of measured and predicted phases of these elements, in the same method. Most of those were relaxed by a learned potential and then loosely by DFT, which in a few left the potential's cell as it was.", "Without spin–orbit coupling, which lowers free atoms of Tl, Pb, Bi and Po, the cohesive energy is too high.", "A label such as K1 counts that element's sites, in the structure's order.", "The formation energy is relative to bcc K and rhombohedral Bi.", "The relaxed crystal is itself among the listed phases, one from the Materials Project.", "Its band edges weren't searched for again with spin–orbit coupling, so its gap with that may be too wide. Its two gaps alone don't show whether spin–orbit coupling has inverted the bands.", "Without spin–orbit coupling, the gap in r²SCAN+rVV10 of a compound of Pb, Bi or Po can be far wider than the real one, as it is in PbTe and Bi₂Te₃.", "With spin–orbit coupling a gap in r²SCAN+rVV10 is usually too narrow, unless the bands are inverted, so it needn't be nearer the real one than the gap without."], "caution": "Some of these results are doubtful; see the notes after them.", "values": {"formation_energy_eV_per_atom": -0.477, "energy_above_hull_meV_per_atom": 0, "cohesive_energy_eV_per_atom": 2.21, "band_gap_eV": 0.61, "gap_is_direct": false, "least_direct_gap_eV": 0.64, "density_g_per_cm3": 5.22, "volume_Å3_per_atom": 39.47, "magnetic_order": "none", "formation_energy_with_spin_orbit_eV_per_atom": -0.486, "band_gap_with_spin_orbit_eV": 0.42, "least_direct_gap_with_spin_orbit_eV": 0.46, "dimensions_of_bonding": 3, "is_polar": false, "nearest_neighbours_Å": {"Bi–Bi": 3.03, "K–Bi": 3.57}, "neighbours": {"K1": "8 Bi at 3.61 to 4.39 Å and 5 K (3 at 3.77 to 3.97 and 2 at 4.47 to 4.51 Å)", "K2": "8 Bi at 3.57 to 4.31 Å and 6 K (2 at 3.77 to 3.91 and 4 at 4.46 to 4.55 Å)", "K3": "6 Bi at 3.58 to 3.81 Å and 7 K at 3.92 to 4.65 Å [1 more Bi at 4.43 Å]", "K4": "7 Bi at 3.59 to 4.26 Å and 6 K at 3.92 to 4.65 Å [1 more Bi at 4.42 Å]", "Bi1 and Bi3": "2 Bi at 3.03 to 3.07 Å (108 to 109° apart) and 7 K at 3.59 to 3.97 Å [1 more K at 4.39 to 4.43 Å]", "Bi2 and Bi4": "2 Bi at 3.03 to 3.07 Å (112 to 113° apart) and 6 K at 3.57 to 3.82 Å [1 more K at 4.26 to 4.31 Å]"}, "lowest_mixture_of_other_formulas": [{"formula": "K5Bi4", "space_group": "C2/m", "share_of_atoms": 0.75, "formation_energy_eV_per_atom": -0.483, "structure_is_from": "the Materials Project"}, {"formula": "KBi2", "space_group": "Fd-3m", "share_of_atoms": 0.25, "formation_energy_eV_per_atom": -0.358, "structure_is_from": "the Materials Project"}], "energy_above_that_mixture_meV_per_atom": -26}, "structure": {"cell": {"a": 14.228, "b": 7.226, "c": 13.425, "beta": 113.77}, "sites": [["K", "4e", 0.1035, 0.2002, 0.4634], ["K", "4e", 0.1538, 0.5737, 0.6902], ["K", "4e", 0.3483, 0.6267, 0.0529], ["K", "4e", 0.3832, 0.133, 0.8566], ["Bi", "4e", 0.0808, 0.7044, 0.3894], ["Bi", "4e", 0.1102, 0.0669, 0.7286], ["Bi", "4e", 0.3862, 0.1154, 0.1277], ["Bi", "4e", 0.4244, 0.6463, 0.8175]], "relaxed_in": "r²SCAN+rVV10", "before_relaxation": {"source": "a calculated one from the Materials Project", "space_group": "P2_1/c", "cell": {"a": 14.43, "b": 7.307, "c": 13.608, "beta": 113.35}, "sites": [["K", "4e", 0.1043, 0.1994, 0.4623], ["K", "4e", 0.1541, 0.5728, 0.6912], ["K", "4e", 0.3493, 0.6395, 0.0533], ["K", "4e", 0.3798, 0.1183, 0.8531], ["Bi", "4e", 0.0787, 0.7032, 0.3874], ["Bi", "4e", 0.1075, 0.0648, 0.7274], ["Bi", "4e", 0.3893, 0.1277, 0.1288], ["Bi", "4e", 0.4254, 0.6298, 0.8165]]}}, "notes_on_the_results": {"notes": ["With a gap as narrow as this crystal's, r²SCAN+rVV10 can put the wrong valley lowest, as it does in Ge.", "Another structure of this formula, one built by analogy with a form of KAs, in space group P2_12_12_1, lies 4 meV per atom above the crystal, which counts as a tie, and its volume is about 2% larger.", "No moments survive from a start with parallel spins.", "The band gap is indirect, from a point near k = (0.57, 0, −0.43) to a point near k = (0.41, 0, 0.12). At their nearest, the two edges' k-points lie 0.17 Å⁻¹ apart. The least direct gap lies at a point near k = (0.4, 0, 0.23). Here k is in the reciprocal axes of the conventional cell."], "on_the_method": {"known_error": "On compounds with a large volume per atom in our tests, it missed measured formation enthalpies by 0.06 eV per atom and volumes by 1.7% on average. Its competing phases and elements may have used any of our builds. Put on one zero, their energies agreed within 0.13 meV per atom in nine of ten, but about one magnetic run in fifty ended in another state."}}, "run_times": {"relaxation_and_ground_state": ["The learned potential PET-MAD, first guess at the structure, which DFT may not use (32 atoms): 16 s on 4 vCPUs (AMD EPYC).", "r²SCAN+rVV10 single point, 2 runs (32 atoms, 12 k-points): 8 s and 16 s (spin-polarised) on 16 vCPUs (AMD EPYC).", "r²SCAN+rVV10 relaxation, 2 runs (32 atoms): 26 s (32 k-points, 2 steps) and 52 s (16 k-points, 9 steps) on 16 vCPUs (Intel Xeon).", "r²SCAN+rVV10 single point with band energies, 3 runs (32 atoms, 24 k-points): from 21 s (bands at 30 k-points) to 37 s (bands at 61 k-points) on 16 vCPUs (AMD EPYC), summing to 80 s.", "r²SCAN+rVV10+SOC single point with band energies (32 atoms, 12 k-points, bands at 15 k-points): 44 s on 16 vCPUs (AMD EPYC).", "Together these used 61 vCPU-minutes."]}}